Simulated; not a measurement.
{"formula": "La4GaAl3", "space_group": "Pmm2", "property": "Bader charges", "method": {"name": "r²SCAN, with Bader's analysis of the density", "program": "our DFT code", "known_error": "In our tests on over 100 crystals, our DFT code's and VASP's mean charges of an element differed by 0.01 e in the median, and by about 0.3 e at most, in perchlorates, where our DFT code's match a calculation with all the electrons."}, "notes": ["Sites are numbered by element in the order of the structure's list, and are given only where an element's atoms differ by 0.05 e or more.", "A Bader charge is not an oxidation state: in a salt it's usually smaller, and in an alloy it also counts how the atoms share the space.", "Our own script averages the atoms' charges, and gives any maximum of the density on a bond between two like atoms of a non-metal or metalloid to those atoms.", "Electrons between the atoms, as in an electride, count as an atom's unless the density has a maximum there."], "caution": "The crystal's structure or ground state is in some doubt; see the notes after the results.", "values": {"mean_charges_e": {"La": 1.2, "Ga": -1.82, "Al": -1.0}, "charges_of_unlike_sites_e": {"Al1": -1.2, "Al2": -0.6, "Al3": -1.18}, "mean_basin_volumes_Å3": {"La": 28.0, "Ga": 33.0, "Al": 30.0}}, "structure": {"cell": {"a": 4.33, "b": 4.673, "c": 11.621}, "sites": [["La", "1a", 0, 0, 0], ["La", "1b", 0, 0.5, 0.4901], ["La", "1c", 0.5, 0, 0.715], ["La", "1d", 0.5, 0.5, 0.2139], ["Ga", "1a", 0, 0, 0.2872], ["Al", "1b", 0, 0.5, 0.7884], ["Al", "1c", 0.5, 0, 0.4156], ["Al", "1d", 0.5, 0.5, 0.9206]], "relaxed_in": "r²SCAN", "starting_structure": "a calculated one from the Alexandria database"}, "ground_state": {"method": "r²SCAN", "program": "our DFT code", "energy_above_hull_meV_per_atom": 38, "magnetic_order": "ferromagnetic", "kind_of_order_is_decided_in_this_method": false}, "notes_on_the_results": {"notes": ["The remaining notes are on the crystal's structure and ground state.", "The magnetic order is undecided, since a rougher run with opposed spins, which are slight within the atomic spheres, ended near or below parallel spins and wasn't followed up. DFT often gives a metal weak moments that the real one lacks, so this one's may not be real."]}, "run_times": {"this_property": ["Our DFT code, r²SCAN single point with Bader charges (8 atoms, 384 k-points, spin-polarised): 74 s on 16 vCPUs (AMD EPYC)."]}}